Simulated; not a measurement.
{"formula": "La2Y9Sc", "space_group": "P4/mmm", "property": "altermagnetism and spin splitting", "method": {"name": "r²SCAN", "program": "dft", "known_error": "Its classing of a given order agreed with a second analysis for all 137 antiferromagnets in our tests, so it is as sure as the calculated order and structure."}, "notes": ["In the calculated order, spins are opposed in all of the Sc–Sc pairs at 5.09 Å and in none at 7.19 Å. The real crystal's pattern can be another.", "The remaining notes are on the crystal's structure and ground state.", "r²SCAN can give a metal moments that are too large, or that the real one lacks, and can choose the wrong order."], "values": {"is_altermagnet": false, "largest_spin_moment_within_a_sphere_μB": 0.87}, "structure": {"cell": {"a": 5.087, "c": 15.604}, "sites": [["La", "2g", 0, 0, 0.3303], ["Y", "1c", 0.5, 0.5, 0], ["Y", "2e", 0, 0.5, 0.5], ["Y", "2h", 0.5, 0.5, 0.328], ["Y", "4i", 0, 0.5, 0.1599], ["Sc", "1a", 0, 0, 0]], "relaxed_in": "r²SCAN", "starting_structure": "a calculated one from the Alexandria database"}, "ground_state": {"method": "r²SCAN", "program": "dft", "energy_above_hull_meV_per_atom": 50, "magnetic_order": "antiferromagnetic"}, "notes_on_the_results": {"notes": ["It isn't an altermagnet, since a translation takes one spin's atoms to the other's, which makes the two spins' bands the same at every k-point. None of the orders that were searched is one."]}}